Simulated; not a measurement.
{"material": "amorphous Y₀.₉Al₀.₁O₁.₂₉N₀.₁₄ on 4H-SiC", "family": "amorphous insulators on GaN and silicon carbide", "design": {"channel": "4H-SiC", "host": "Y", "guest": "Al", "share": 0.1, "nitrogen": 0.1}, "what": "one periodic stack of amorphous Y₀.₉Al₀.₁O₁.₂₉N₀.₁₄ and 4H-SiC(0001), with two interfaces", "formula": "Al4Y35C120H24N7O60Si120", "method": "Quenched from the melt with the learned potential PET-MAD, and partly relaxed in r²SCAN with the channel's inner planes held. The barriers use this stack's line-up, HSE06 edges for the channel, and dielectric-dependent PBE0 edges for the vibrating glass. The channel is two mirrored halves, whose backs are capped with hydrogen and face each other across a gap.", "check_against_measurements": {"summary": "Barriers for holes were compared with 18 photoemission values from three groups, mostly of simple oxides on GaN. A change of insulator within one group's values was 0.63 eV off, against 1.03 eV for predicting no change, but among the metal oxides alone it was hardly better than predicting no change. Barriers for electrons failed the same check (1.6 eV off, no better than no change), and oxynitrides, the interface's own dipole and the other properties are unchecked.", "properties": {"barrier for holes": {"bar": "missed, with an error in a change of 0.63 eV, where 0.5 was allowed and predicting no change gives 1.03", "least_change_taken_as_resolved": "0.65 eV"}}, "failed": {"barrier for electrons": "an error in a change of 1.63 eV, against a bar of 0.50 and 1.60 for predicting no change"}}, "known_limit": "Against 12 measured cases on GaN and SiC, ten of this method's conduction edges were within about 0.8 eV, as often high as low. MgO's was about 3 eV too low, and that of an oxide of Al and Ti 1.5 eV too high. So a change in the barrier for electrons between insulators was no better than predicting none.", "caveats": ["By our own rule, a cell is partly crystallised if its cations' strongest Bragg peak is over half a perfect crystal's. Glassy ones have 0.15 to 0.4 of it, and some lie between.", "The hybrid's gaps of these glasses can miss those of real films by about 2 eV either way. Silica's is 9.9 eV against a measured 8.9 (Afanas'ev and Stesmans, 2000), and MgO's barriers on GaN are 2.3 eV for holes and 0.1 for electrons, against a measured 1.2 and 2.8 (Supardan and colleagues, 2019)."], "quench_ps": 13.8, "partly_crystallised": false, "strongest_bragg_peak_of_the_cations": 0.224, "barriers_ev": {"electrons": 0.369, "holes": 0.875}, "r2scan_gap_at_one_k_point_ev": 1.178, "largest_force_left_ev_angstrom": 0.057, "structure_from_learned_potential": {"lattice_angstrom": [[9.228, 5.328, 0.0], [-9.228, 5.328, 0.0], [0.0, 0.0, 45.373]], "sites_fractional": [["Si", 0.9984, 0.5034, 0.6048], ["Si", 0.1661, 0.8367, 0.6048], ["Si", 0.9974, 0.0017, 0.6046], ["Si", 0.1651, 0.3373, 0.6048], ["Si", 0.3293, 0.6684, 0.6021], ["Si", 0.3314, 0.1746, 0.6067], ["Si", 0.4999, 0.5043, 0.6027], ["Si", 0.6625, 0.8382, 0.6041], ["Si", 0.4994, 0.0032, 0.6034], ["Si", 0.67, 0.3363, 0.604], ["Si", 0.8307, 0.6688, 0.6048], ["Si", 0.8344, 0.1703, 0.6053], ["C", 0.1634, 0.6693, 0.5899], ["C", 0.3326, 0.0061, 0.5915], ["C", 0.1645, 0.1692, 0.5909], ["C", 0.3323, 0.5019, 0.5897], ["C", 0.4972, 0.8364, 0.5893], ["C", 0.5006, 0.3365, 0.5909], ["C", 0.6656, 0.6712, 0.5901], ["C", 0.8319, 0.0027, 0.5907], ["C", 0.6673, 0.1682, 0.5903], ["C", 0.8334, 0.5039, 0.5904], ["C", 0.9987, 0.8351, 0.591], ["C", 0.9992, 0.3368, 0.5909], ["Si", 0.1656, 0.6671, 0.5484], ["Si", 0.333, 0.0014, 0.5491], ["Si", 0.1663, 0.1669, 0.5491], ["Si", 0.333, 0.4999, 0.5482], ["Si", 0.4998, 0.834, 0.5481], ["Si", 0.4998, 0.3334, 0.5488], ["Si", 0.6666, 0.6675, 0.5485], ["Si", 0.8332, 0.0007, 0.5488], ["Si", 0.667, 0.1667, 0.5486], ["Si", 0.8335, 0.5009, 0.5487], ["Si", 0.9997, 0.8335, 0.5489], ["Si", 0.9998, 0.3337, 0.5489], ["C", 0.1667, 0.5, 0.5347], ["C", 0.3333, 0.8333, 0.5347], ["C", 0.1667, 1.0, 0.5347], ["C", 0.3333, 0.3333, 0.5347], ["C", 0.5, 0.6667, 0.5347], ["C", 0.5, 0.1667, 0.5347], ["C", 0.6667, 0.5, 0.5347], ["C", 0.8333, 0.8333, 0.5347], ["C", 0.6667, 1.0, 0.5347], ["C", 0.8333, 0.3333, 0.5347], ["C", 0.0, 0.6667, 0.5347], ["C", 0.0, 0.1667, 0.5347], ["Si", 0.1667, 0.5, 0.493], ["Si", 0.3333, 0.8333, 0.493], ["Si", 0.1667, 1.0, 0.493], ["Si", 0.3333, 0.3333, 0.493], ["Si", 0.5, 0.6667, 0.493], ["Si", 0.5, 0.1667, 0.493], ["Si", 0.6667, 0.5, 0.493], ["Si", 0.8333, 0.8333, 0.493], ["Si", 0.6667, 1.0, 0.493], ["Si", 0.8333, 0.3333, 0.493], ["Si", 0.0, 0.6667, 0.493], ["Si", 0.0, 0.1667, 0.493], ["C", 0.1667, 0.6667, 0.4791], ["C", 0.3333, 0.0, 0.4791], ["C", 0.1667, 0.1667, 0.4791], ["C", 0.3333, 0.5, 0.4791], ["C", 0.5, 0.8333, 0.4791], ["C", 0.5, 0.3333, 0.4791], ["C", 0.6667, 0.6667, 0.4791], ["C", 0.8333, 0.0, 0.4791], ["C", 0.6667, 0.1667, 0.4791], ["C", 0.8333, 0.5, 0.4791], ["C", 0.0, 0.8333, 0.4791], ["C", 0.0, 0.3333, 0.4791], ["Si", 0.1667, 0.6667, 0.4375], ["Si", 0.3333, 0.0, 0.4375], ["Si", 0.1667, 0.1667, 0.4375], ["Si", 0.3333, 0.5, 0.4375], ["Si", 0.5, 0.8333, 0.4375], ["Si", 0.5, 0.3333, 0.4375], ["Si", 0.6667, 0.6667, 0.4375], ["Si", 0.8333, 0.0, 0.4375], ["Si", 0.6667, 0.1667, 0.4375], ["Si", 0.8333, 0.5, 0.4375], ["Si", 0.0, 0.8333, 0.4375], ["Si", 0.0, 0.3333, 0.4375], ["C", 1.0, 0.5, 0.4237], ["C", 0.1667, 0.8333, 0.4237], ["C", 0.0, 0.0, 0.4237], ["C", 0.1667, 0.3333, 0.4237], ["C", 0.3333, 0.6667, 0.4237], ["C", 0.3333, 0.1667, 0.4237], ["C", 0.5, 0.5, 0.4237], ["C", 0.6667, 0.8333, 0.4237], ["C", 0.5, 1.0, 0.4237], ["C", 0.6667, 0.3333, 0.4237], ["C", 0.8333, 0.6667, 0.4237], ["C", 0.8333, 0.1667, 0.4237], ["Si", 1.0, 0.5, 0.382], ["Si", 0.1667, 0.8333, 0.382], ["Si", 0.0, 0.0, 0.382], ["Si", 0.1667, 0.3333, 0.382], ["Si", 0.3333, 0.6667, 0.382], ["Si", 0.3333, 0.1667, 0.382], ["Si", 0.5, 0.5, 0.382], ["Si", 0.6667, 0.8333, 0.382], ["Si", 0.5, 1.0, 0.382], ["Si", 0.6667, 0.3333, 0.382], ["Si", 0.8333, 0.6667, 0.382], ["Si", 0.8333, 0.1667, 0.382], ["C", 0.1667, 0.6667, 0.3681], ["C", 0.3333, 0.0, 0.3681], ["C", 0.1667, 0.1667, 0.3681], ["C", 0.3333, 0.5, 0.3681], ["C", 0.5, 0.8333, 0.3681], ["C", 0.5, 0.3333, 0.3681], ["C", 0.6667, 0.6667, 0.3681], ["C", 0.8333, 0.0, 0.3681], ["C", 0.6667, 0.1667, 0.3681], ["C", 0.8333, 0.5, 0.3681], ["C", 0.0, 0.8333, 0.3681], ["C", 0.0, 0.3333, 0.3681], ["H", 0.1667, 0.6667, 0.3445], ["H", 0.3333, 0.0, 0.3445], ["H", 0.1667, 0.1667, 0.3445], ["H", 0.3333, 0.5, 0.3445], ["H", 0.5, 0.8333, 0.3445], ["H", 0.5, 0.3333, 0.3445], ["H", 0.6667, 0.6667, 0.3445], ["H", 0.8333, 0.0, 0.3445], ["H", 0.6667, 0.1667, 0.3445], ["H", 0.8333, 0.5, 0.3445], ["H", 0.0, 0.8333, 0.3445], ["H", 0.0, 0.3333, 0.3445], ["Si", 0.0004, 0.4972, 0.0007], ["Si", 0.1683, 0.83, 0.9979], ["Si", 0.0023, 0.0012, 0.9991], ["Si", 0.1647, 0.331, 0.0015], ["Si", 0.3342, 0.6612, 0.0006], ["Si", 0.3329, 0.1637, 0.998], ["Si", 0.4972, 0.4956, 0.9985], ["Si", 0.667, 0.8324, 0.0008], ["Si", 0.5022, 0.9985, 0.0001], ["Si", 0.6724, 0.3313, 0.0001], ["Si", 0.8303, 0.6633, 0.9986], ["Si", 0.838, 0.1683, 0.0005], ["C", 0.1686, 0.6658, 0.0138], ["C", 0.3335, 0.9967, 0.0131], ["C", 0.1667, 0.1646, 0.0141], ["C", 0.3335, 0.496, 0.0144], ["C", 0.5, 0.831, 0.0142], ["C", 0.5023, 0.3319, 0.013], ["C", 0.6645, 0.6631, 0.0132], ["C", 0.8355, 0.9996, 0.0138], ["C", 0.6691, 0.1639, 0.0141], ["C", 0.8344, 0.5008, 0.0142], ["C", 0.0004, 0.832, 0.012], ["C", 1.0, 0.332, 0.0154], ["Si", 0.1671, 0.6671, 0.0552], ["Si", 0.333, 0.9993, 0.0548], ["Si", 0.1667, 0.166, 0.0553], ["Si", 0.3336, 0.4991, 0.0556], ["Si", 0.5001, 0.833, 0.0556], ["Si", 0.5003, 0.3333, 0.0547], ["Si", 0.6661, 0.6659, 0.0551], ["Si", 0.8336, 0.9997, 0.0555], ["Si", 0.667, 0.1663, 0.0555], ["Si", 0.8332, 0.5005, 0.0554], ["Si", 0.0004, 0.8332, 0.0545], ["Si", 0.9998, 0.3331, 0.0561], ["C", 0.1667, 0.5, 0.0692], ["C", 0.3333, 0.8333, 0.0692], ["C", 0.1667, 1.0, 0.0692], ["C", 0.3333, 0.3333, 0.0692], ["C", 0.5, 0.6667, 0.0692], ["C", 0.5, 0.1667, 0.0692], ["C", 0.6667, 0.5, 0.0692], ["C", 0.8333, 0.8333, 0.0692], ["C", 0.6667, 1.0, 0.0692], ["C", 0.8333, 0.3333, 0.0692], ["C", 0.0, 0.6667, 0.0692], ["C", 0.0, 0.1667, 0.0692], ["Si", 0.1667, 0.5, 0.111], ["Si", 0.3333, 0.8333, 0.111], ["Si", 0.1667, 1.0, 0.111], ["Si", 0.3333, 0.3333, 0.111], ["Si", 0.5, 0.6667, 0.111], ["Si", 0.5, 0.1667, 0.111], ["Si", 0.6667, 0.5, 0.111], ["Si", 0.8333, 0.8333, 0.111], ["Si", 0.6667, 1.0, 0.111], ["Si", 0.8333, 0.3333, 0.111], ["Si", 0.0, 0.6667, 0.111], ["Si", 0.0, 0.1667, 0.111], ["C", 0.1667, 0.6667, 0.1249], ["C", 0.3333, 0.0, 0.1249], ["C", 0.1667, 0.1667, 0.1249], ["C", 0.3333, 0.5, 0.1249], ["C", 0.5, 0.8333, 0.1249], ["C", 0.5, 0.3333, 0.1249], ["C", 0.6667, 0.6667, 0.1249], ["C", 0.8333, 0.0, 0.1249], ["C", 0.6667, 0.1667, 0.1249], ["C", 0.8333, 0.5, 0.1249], ["C", 0.0, 0.8333, 0.1249], ["C", 0.0, 0.3333, 0.1249], ["Si", 0.1667, 0.6667, 0.1665], ["Si", 0.3333, 0.0, 0.1665], ["Si", 0.1667, 0.1667, 0.1665], ["Si", 0.3333, 0.5, 0.1665], ["Si", 0.5, 0.8333, 0.1665], ["Si", 0.5, 0.3333, 0.1665], ["Si", 0.6667, 0.6667, 0.1665], ["Si", 0.8333, 0.0, 0.1665], ["Si", 0.6667, 0.1667, 0.1665], ["Si", 0.8333, 0.5, 0.1665], ["Si", 0.0, 0.8333, 0.1665], ["Si", 0.0, 0.3333, 0.1665], ["C", 1.0, 0.5, 0.1802], ["C", 0.1667, 0.8333, 0.1802], ["C", 0.0, 0.0, 0.1802], ["C", 0.1667, 0.3333, 0.1802], ["C", 0.3333, 0.6667, 0.1802], ["C", 0.3333, 0.1667, 0.1802], ["C", 0.5, 0.5, 0.1802], ["C", 0.6667, 0.8333, 0.1802], ["C", 0.5, 1.0, 0.1802], ["C", 0.6667, 0.3333, 0.1802], ["C", 0.8333, 0.6667, 0.1802], ["C", 0.8333, 0.1667, 0.1802], ["Si", 1.0, 0.5, 0.222], ["Si", 0.1667, 0.8333, 0.222], ["Si", 0.0, 0.0, 0.222], ["Si", 0.1667, 0.3333, 0.222], ["Si", 0.3333, 0.6667, 0.222], ["Si", 0.3333, 0.1667, 0.222], ["Si", 0.5, 0.5, 0.222], ["Si", 0.6667, 0.8333, 0.222], ["Si", 0.5, 1.0, 0.222], ["Si", 0.6667, 0.3333, 0.222], ["Si", 0.8333, 0.6667, 0.222], ["Si", 0.8333, 0.1667, 0.222], ["C", 0.1667, 0.6667, 0.2359], ["C", 0.3333, 0.0, 0.2359], ["C", 0.1667, 0.1667, 0.2359], ["C", 0.3333, 0.5, 0.2359], ["C", 0.5, 0.8333, 0.2359], ["C", 0.5, 0.3333, 0.2359], ["C", 0.6667, 0.6667, 0.2359], ["C", 0.8333, 0.0, 0.2359], ["C", 0.6667, 0.1667, 0.2359], ["C", 0.8333, 0.5, 0.2359], ["C", 0.0, 0.8333, 0.2359], ["C", 0.0, 0.3333, 0.2359], ["H", 0.1667, 0.6667, 0.2594], ["H", 0.3333, 0.0, 0.2594], ["H", 0.1667, 0.1667, 0.2594], ["H", 0.3333, 0.5, 0.2594], ["H", 0.5, 0.8333, 0.2594], ["H", 0.5, 0.3333, 0.2594], ["H", 0.6667, 0.6667, 0.2594], ["H", 0.8333, 0.0, 0.2594], ["H", 0.6667, 0.1667, 0.2594], ["H", 0.8333, 0.5, 0.2594], ["H", 0.0, 0.8333, 0.2594], ["H", 0.0, 0.3333, 0.2594], ["O", 0.9917, 0.9985, 0.6409], ["O", 0.4317, 0.2287, 0.85], ["N", 0.1556, 0.2481, 0.9114], ["Y", 0.4696, 0.6534, 0.7192], ["O", 0.2745, 0.2102, 0.7538], ["O", 0.6455, 0.2397, 0.9035], ["Al", 0.6605, 0.6735, 0.655], ["O", 0.3463, 0.9835, 0.909], ["O", 0.8671, 0.6936, 0.819], ["Y", 0.9409, 0.7684, 0.8681], ["Y", 0.7553, 0.133, 0.8378], ["Y", 0.1443, 0.9872, 0.6728], ["O", 0.8668, 0.8343, 0.7536], ["O", 0.9965, 0.4914, 0.9657], ["Y", 0.0838, 0.578, 0.748], ["O", 0.5474, 0.8609, 0.7497], ["O", 0.3443, 0.0806, 0.7043], ["O", 0.1338, 0.0163, 0.8706], ["O", 0.2877, 0.3519, 0.8165], ["Y", 0.4591, 0.5221, 0.7858], ["O", 0.5786, 0.5487, 0.7436], ["O", 0.1541, 0.7592, 0.8534], ["O", 0.686, 0.3223, 0.9648], ["O", 0.7441, 0.328, 0.8338], ["O", 0.6589, 0.353, 0.6985], ["Y", 0.1768, 0.0192, 0.9268], ["Y", 0.4916, 0.8804, 0.7966], ["O", 0.7299, 0.0344, 0.7957], ["Y", 0.1015, 0.3686, 0.7983], ["O", 0.9725, 0.8186, 0.9155], ["O", 0.8499, 0.5148, 0.7514], ["N", 0.39, 0.7846, 0.6923], ["O", 0.977, 0.2535, 0.7601], ["O", 0.5005, 0.5111, 0.6406], ["Y", 0.7882, 0.4771, 0.7973], ["N", 0.2005, 0.8167, 0.7582], ["Y", 0.8487, 0.3434, 0.6753], ["Y", 0.6796, 0.0925, 0.9302], ["Y", 0.1574, 0.6677, 0.6727], ["Y", 0.8053, 0.6559, 0.7226], ["O", 0.4858, 0.4146, 0.8991], ["O", 0.5651, 0.8473, 0.9136], ["O", 0.9981, 0.5062, 0.6409], ["O", 0.5115, 0.9909, 0.9642], ["O", 0.7728, 0.134, 0.7001], ["N", 0.3264, 0.1584, 0.9615], ["Y", 0.3509, 0.9948, 0.8614], ["Y", 0.7453, 0.1046, 0.7478], ["O", 0.5643, 0.7248, 0.8125], ["O", 0.6819, 0.7219, 0.6923], ["Y", 0.303, 0.4758, 0.9308], ["O", 0.8561, 0.1714, 0.9644], ["O", 0.4885, 0.4916, 0.9621], ["O", 0.5465, 0.3672, 0.788], ["Y", 0.3146, 0.3377, 0.8674], ["Y", 0.5165, 0.3138, 0.9386], ["Al", 0.4766, 0.8265, 0.6562], ["Y", 0.507, 0.1776, 0.6682], ["O", 0.0393, 0.0746, 0.7039], ["O", 0.0389, 0.54, 0.7996], ["O", 0.4999, 0.994, 0.6405], ["Y", 0.5657, 0.7617, 0.8659], ["O", 0.0834, 0.9836, 0.7957], ["Y", 0.3919, 0.9279, 0.729], ["O", 0.173, 0.6074, 0.9139], ["Y", 0.3354, 0.1746, 0.802], ["O", 0.8204, 0.6611, 0.9626], ["O", 0.3479, 0.9735, 0.8119], ["O", 0.8413, 0.1736, 0.6416], ["N", 0.333, 0.1947, 0.6451], ["O", 0.1499, 0.3276, 0.9656], ["Y", 0.1205, 0.795, 0.8049], ["O", 0.5588, 0.1329, 0.7533], ["N", 0.2707, 0.5125, 0.7593], ["O", 0.1663, 0.8201, 0.9614], ["Y", 0.8376, 0.0094, 0.6729], ["O", 0.8093, 0.6658, 0.6407], ["Y", 0.108, 0.545, 0.8687], ["Y", 0.8308, 0.8728, 0.8006], ["O", 0.0072, 0.2905, 0.8484], ["O", 0.9994, 0.0151, 0.9625], ["Y", 0.7675, 0.8043, 0.9302], ["O", 0.3278, 0.6789, 0.638], ["Y", 0.514, 0.3058, 0.7371], ["Y", 0.352, 0.8125, 0.933], ["O", 0.3409, 0.652, 0.9651], ["O", 0.901, 0.5492, 0.8854], ["Y", 0.159, 0.3095, 0.7265], ["O", 0.8606, 0.0508, 0.9166], ["O", 0.5396, 0.9501, 0.8493], ["O", 0.0451, 0.7823, 0.702], ["O", 0.3369, 0.5586, 0.8724], ["Al", 0.3338, 0.3651, 0.6582], ["Y", 0.1014, 0.9679, 0.7446], ["Y", 0.9925, 0.1068, 0.8762], ["O", 0.6817, 0.3292, 0.6396], ["Al", 0.0116, 0.176, 0.9432], ["O", 0.7178, 0.7045, 0.8861], ["Y", 0.6601, 0.3896, 0.8721], ["Y", 0.9753, 0.6186, 0.9333], ["N", 0.6461, 0.8316, 0.6424], ["O", 0.8184, 0.9493, 0.8476], ["O", 0.1676, 0.8384, 0.641], ["O", 0.1817, 0.3518, 0.6406], ["O", 0.3469, 0.4186, 0.6953], ["O", 0.0515, 0.4727, 0.7029]]}, "structure_after_r2scan": {"lattice_angstrom": [[9.228, 5.328, 0.0], [-9.228, 5.328, 0.0], [0.0, 0.0, 45.373]], "sites_fractional": [["Si", 0.9987, 0.5023, 0.6044], ["Si", 0.1662, 0.8353, 0.6044], ["Si", 0.9982, 0.0009, 0.6042], ["Si", 0.1657, 0.3361, 0.6045], ["Si", 0.3295, 0.6672, 0.6019], ["Si", 0.3321, 0.173, 0.6063], ["Si", 0.5, 0.5029, 0.6024], ["Si", 0.663, 0.8367, 0.6039], ["Si", 0.4995, 0.0013, 0.6031], ["Si", 0.67, 0.3349, 0.6039], ["Si", 0.8311, 0.6675, 0.6045], ["Si", 0.8349, 0.1693, 0.6048], ["C", 0.1638, 0.6682, 0.5897], ["C", 0.333, 0.0047, 0.5913], ["C", 0.165, 0.1683, 0.5907], ["C", 0.3327, 0.5012, 0.5896], ["C", 0.4976, 0.835, 0.5892], ["C", 0.5011, 0.3356, 0.5908], ["C", 0.6657, 0.6699, 0.5899], ["C", 0.8322, 0.0017, 0.5906], ["C", 0.6672, 0.1669, 0.5902], ["C", 0.8334, 0.5026, 0.5903], ["C", 0.9989, 0.8341, 0.5908], ["C", 0.9998, 0.3359, 0.5907], ["Si", 0.1656, 0.6668, 0.5484], ["Si", 0.3331, 0.0012, 0.5491], ["Si", 0.1665, 0.1667, 0.549], ["Si", 0.333, 0.4998, 0.5482], ["Si", 0.4999, 0.8338, 0.5481], ["Si", 0.5, 0.3332, 0.5488], ["Si", 0.6665, 0.6673, 0.5484], ["Si", 0.8331, 0.0004, 0.5488], ["Si", 0.6669, 0.1665, 0.5486], ["Si", 0.8335, 0.5006, 0.5487], ["Si", 0.9998, 0.8332, 0.5489], ["Si", 0.9999, 0.3335, 0.5489], ["C", 0.1667, 0.5, 0.5347], ["C", 0.3333, 0.8333, 0.5347], ["C", 0.1667, 1.0, 0.5347], ["C", 0.3333, 0.3333, 0.5347], ["C", 0.5, 0.6667, 0.5347], ["C", 0.5, 0.1667, 0.5347], ["C", 0.6667, 0.5, 0.5347], ["C", 0.8333, 0.8333, 0.5347], ["C", 0.6667, 1.0, 0.5347], ["C", 0.8333, 0.3333, 0.5347], ["C", 0.0, 0.6667, 0.5347], ["C", 0.0, 0.1667, 0.5347], ["Si", 0.1667, 0.5, 0.493], ["Si", 0.3333, 0.8333, 0.493], ["Si", 0.1667, 1.0, 0.493], ["Si", 0.3333, 0.3333, 0.493], ["Si", 0.5, 0.6667, 0.493], ["Si", 0.5, 0.1667, 0.493], ["Si", 0.6667, 0.5, 0.493], ["Si", 0.8333, 0.8333, 0.493], ["Si", 0.6667, 1.0, 0.493], ["Si", 0.8333, 0.3333, 0.493], ["Si", 0.0, 0.6667, 0.493], ["Si", 0.0, 0.1667, 0.493], ["C", 0.1667, 0.6667, 0.4791], ["C", 0.3333, 0.0, 0.4791], ["C", 0.1667, 0.1667, 0.4791], ["C", 0.3333, 0.5, 0.4791], ["C", 0.5, 0.8333, 0.4791], ["C", 0.5, 0.3333, 0.4791], ["C", 0.6667, 0.6667, 0.4791], ["C", 0.8333, 0.0, 0.4791], ["C", 0.6667, 0.1667, 0.4791], ["C", 0.8333, 0.5, 0.4791], ["C", 0.0, 0.8333, 0.4791], ["C", 0.0, 0.3333, 0.4791], ["Si", 0.1667, 0.6667, 0.4375], ["Si", 0.3333, 0.0, 0.4375], ["Si", 0.1667, 0.1667, 0.4375], ["Si", 0.3333, 0.5, 0.4375], ["Si", 0.5, 0.8333, 0.4375], ["Si", 0.5, 0.3333, 0.4375], ["Si", 0.6667, 0.6667, 0.4375], ["Si", 0.8333, 0.0, 0.4375], ["Si", 0.6667, 0.1667, 0.4375], ["Si", 0.8333, 0.5, 0.4375], ["Si", 0.0, 0.8333, 0.4375], ["Si", 0.0, 0.3333, 0.4375], ["C", 1.0, 0.5, 0.4237], ["C", 0.1667, 0.8333, 0.4237], ["C", 0.0, 0.0, 0.4237], ["C", 0.1667, 0.3333, 0.4237], ["C", 0.3333, 0.6667, 0.4237], ["C", 0.3333, 0.1667, 0.4237], ["C", 0.5, 0.5, 0.4237], ["C", 0.6667, 0.8333, 0.4237], ["C", 0.5, 1.0, 0.4237], ["C", 0.6667, 0.3333, 0.4237], ["C", 0.8333, 0.6667, 0.4237], ["C", 0.8333, 0.1667, 0.4237], ["Si", 1.0, 0.5, 0.382], ["Si", 0.1667, 0.8333, 0.382], ["Si", 0.0, 0.0, 0.382], ["Si", 0.1667, 0.3333, 0.382], ["Si", 0.3333, 0.6667, 0.382], ["Si", 0.3333, 0.1667, 0.382], ["Si", 0.5, 0.5, 0.382], ["Si", 0.6667, 0.8333, 0.382], ["Si", 0.5, 1.0, 0.382], ["Si", 0.6667, 0.3333, 0.382], ["Si", 0.8333, 0.6667, 0.382], ["Si", 0.8333, 0.1667, 0.382], ["C", 0.1667, 0.6667, 0.3681], ["C", 0.3333, 0.0, 0.3681], ["C", 0.1667, 0.1667, 0.3681], ["C", 0.3333, 0.5, 0.3681], ["C", 0.5, 0.8333, 0.3681], ["C", 0.5, 0.3333, 0.3681], ["C", 0.6667, 0.6667, 0.3681], ["C", 0.8333, 0.0, 0.3681], ["C", 0.6667, 0.1667, 0.3681], ["C", 0.8333, 0.5, 0.3681], ["C", 0.0, 0.8333, 0.3681], ["C", 0.0, 0.3333, 0.3681], ["H", 0.1667, 0.6667, 0.3445], ["H", 0.3333, 0.0, 0.3445], ["H", 0.1667, 0.1667, 0.3445], ["H", 0.3333, 0.5, 0.3445], ["H", 0.5, 0.8333, 0.3445], ["H", 0.5, 0.3333, 0.3445], ["H", 0.6667, 0.6667, 0.3445], ["H", 0.8333, 0.0, 0.3445], ["H", 0.6667, 0.1667, 0.3445], ["H", 0.8333, 0.5, 0.3445], ["H", 0.0, 0.8333, 0.3445], ["H", 0.0, 0.3333, 0.3445], ["Si", 0.0002, 0.4969, 0.0002], ["Si", 0.1692, 0.8296, 0.9977], ["Si", 0.0043, 0.0002, 0.9988], ["Si", 0.1637, 0.3298, 0.0012], ["Si", 0.3317, 0.6583, 0.0005], ["Si", 0.3342, 0.164, 0.9975], ["Si", 0.4953, 0.4943, 0.9982], ["Si", 0.6656, 0.8315, 0.0083], ["Si", 0.5028, 0.9993, 0.9999], ["Si", 0.6724, 0.3307, 0.9998], ["Si", 0.8328, 0.6635, 0.9981], ["Si", 0.8376, 0.1694, 0.0003], ["C", 0.1683, 0.6651, 0.0136], ["C", 0.3341, 0.9966, 0.0128], ["C", 0.167, 0.1642, 0.0137], ["C", 0.3327, 0.4947, 0.0142], ["C", 0.4981, 0.8299, 0.0144], ["C", 0.5029, 0.3324, 0.0127], ["C", 0.665, 0.6631, 0.0126], ["C", 0.8354, 0.9989, 0.0133], ["C", 0.6691, 0.1635, 0.0141], ["C", 0.8343, 0.5005, 0.0138], ["C", 0.001, 0.8314, 0.0117], ["C", 0.9998, 0.3317, 0.0151], ["Si", 0.1667, 0.6665, 0.055], ["Si", 0.3332, 0.9996, 0.0546], ["Si", 0.1672, 0.1659, 0.055], ["Si", 0.3326, 0.498, 0.0555], ["Si", 0.4986, 0.8328, 0.0565], ["Si", 0.4999, 0.3329, 0.0545], ["Si", 0.6661, 0.6649, 0.0559], ["Si", 0.8345, 0.0007, 0.0562], ["Si", 0.6671, 0.1667, 0.0554], ["Si", 0.8337, 0.5005, 0.0551], ["Si", 0.0012, 0.833, 0.0544], ["Si", 0.9996, 0.3334, 0.0558], ["C", 0.1667, 0.5, 0.0692], ["C", 0.3333, 0.8333, 0.0692], ["C", 0.1667, 1.0, 0.0692], ["C", 0.3333, 0.3333, 0.0692], ["C", 0.5, 0.6667, 0.0692], ["C", 0.5, 0.1667, 0.0692], ["C", 0.6667, 0.5, 0.0692], ["C", 0.8333, 0.8333, 0.0692], ["C", 0.6667, 1.0, 0.0692], ["C", 0.8333, 0.3333, 0.0692], ["C", 0.0, 0.6667, 0.0692], ["C", 0.0, 0.1667, 0.0692], ["Si", 0.1667, 0.5, 0.111], ["Si", 0.3333, 0.8333, 0.111], ["Si", 0.1667, 1.0, 0.111], ["Si", 0.3333, 0.3333, 0.111], ["Si", 0.5, 0.6667, 0.111], ["Si", 0.5, 0.1667, 0.111], ["Si", 0.6667, 0.5, 0.111], ["Si", 0.8333, 0.8333, 0.111], ["Si", 0.6667, 1.0, 0.111], ["Si", 0.8333, 0.3333, 0.111], ["Si", 0.0, 0.6667, 0.111], ["Si", 0.0, 0.1667, 0.111], ["C", 0.1667, 0.6667, 0.1249], ["C", 0.3333, 0.0, 0.1249], ["C", 0.1667, 0.1667, 0.1249], ["C", 0.3333, 0.5, 0.1249], ["C", 0.5, 0.8333, 0.1249], ["C", 0.5, 0.3333, 0.1249], ["C", 0.6667, 0.6667, 0.1249], ["C", 0.8333, 0.0, 0.1249], ["C", 0.6667, 0.1667, 0.1249], ["C", 0.8333, 0.5, 0.1249], ["C", 0.0, 0.8333, 0.1249], ["C", 0.0, 0.3333, 0.1249], ["Si", 0.1667, 0.6667, 0.1665], ["Si", 0.3333, 0.0, 0.1665], ["Si", 0.1667, 0.1667, 0.1665], ["Si", 0.3333, 0.5, 0.1665], ["Si", 0.5, 0.8333, 0.1665], ["Si", 0.5, 0.3333, 0.1665], ["Si", 0.6667, 0.6667, 0.1665], ["Si", 0.8333, 0.0, 0.1665], ["Si", 0.6667, 0.1667, 0.1665], ["Si", 0.8333, 0.5, 0.1665], ["Si", 0.0, 0.8333, 0.1665], ["Si", 0.0, 0.3333, 0.1665], ["C", 1.0, 0.5, 0.1802], ["C", 0.1667, 0.8333, 0.1802], ["C", 0.0, 0.0, 0.1802], ["C", 0.1667, 0.3333, 0.1802], ["C", 0.3333, 0.6667, 0.1802], ["C", 0.3333, 0.1667, 0.1802], ["C", 0.5, 0.5, 0.1802], ["C", 0.6667, 0.8333, 0.1802], ["C", 0.5, 1.0, 0.1802], ["C", 0.6667, 0.3333, 0.1802], ["C", 0.8333, 0.6667, 0.1802], ["C", 0.8333, 0.1667, 0.1802], ["Si", 1.0, 0.5, 0.222], ["Si", 0.1667, 0.8333, 0.222], ["Si", 0.0, 0.0, 0.222], ["Si", 0.1667, 0.3333, 0.222], ["Si", 0.3333, 0.6667, 0.222], ["Si", 0.3333, 0.1667, 0.222], ["Si", 0.5, 0.5, 0.222], ["Si", 0.6667, 0.8333, 0.222], ["Si", 0.5, 1.0, 0.222], ["Si", 0.6667, 0.3333, 0.222], ["Si", 0.8333, 0.6667, 0.222], ["Si", 0.8333, 0.1667, 0.222], ["C", 0.1667, 0.6667, 0.2359], ["C", 0.3333, 0.0, 0.2359], ["C", 0.1667, 0.1667, 0.2359], ["C", 0.3333, 0.5, 0.2359], ["C", 0.5, 0.8333, 0.2359], ["C", 0.5, 0.3333, 0.2359], ["C", 0.6667, 0.6667, 0.2359], ["C", 0.8333, 0.0, 0.2359], ["C", 0.6667, 0.1667, 0.2359], ["C", 0.8333, 0.5, 0.2359], ["C", 0.0, 0.8333, 0.2359], ["C", 0.0, 0.3333, 0.2359], ["H", 0.1667, 0.6667, 0.2594], ["H", 0.3333, 0.0, 0.2594], ["H", 0.1667, 0.1667, 0.2594], ["H", 0.3333, 0.5, 0.2594], ["H", 0.5, 0.8333, 0.2594], ["H", 0.5, 0.3333, 0.2594], ["H", 0.6667, 0.6667, 0.2594], ["H", 0.8333, 0.0, 0.2594], ["H", 0.6667, 0.1667, 0.2594], ["H", 0.8333, 0.5, 0.2594], ["H", 0.0, 0.8333, 0.2594], ["H", 0.0, 0.3333, 0.2594], ["O", 0.9932, 0.9976, 0.6405], ["O", 0.4376, 0.225, 0.8493], ["N", 0.1572, 0.2461, 0.9111], ["Y", 0.4708, 0.6463, 0.7191], ["O", 0.2784, 0.2027, 0.7536], ["O", 0.6493, 0.2415, 0.9036], ["Al", 0.661, 0.6699, 0.6547], ["O", 0.3501, 0.9795, 0.9083], ["O", 0.8706, 0.6873, 0.8185], ["Y", 0.9502, 0.767, 0.8669], ["Y", 0.7624, 0.1282, 0.8375], ["Y", 0.1455, 0.9861, 0.672], ["O", 0.8703, 0.8299, 0.7531], ["O", 0.9975, 0.4922, 0.9652], ["Y", 0.0847, 0.5664, 0.7474], ["O", 0.5519, 0.8552, 0.7498], ["O", 0.3451, 0.0733, 0.7044], ["O", 0.1427, 0.0178, 0.8691], ["O", 0.2924, 0.3458, 0.8161], ["Y", 0.4639, 0.5168, 0.7855], ["O", 0.581, 0.5419, 0.7434], ["O", 0.1582, 0.7555, 0.8528], ["O", 0.6861, 0.3198, 0.9645], ["O", 0.7509, 0.3228, 0.8338], ["O", 0.6607, 0.3492, 0.6984], ["Y", 0.1842, 0.0193, 0.927], ["Y", 0.4997, 0.8775, 0.7963], ["O", 0.7377, 0.031, 0.7954], ["Y", 0.108, 0.3651, 0.7976], ["O", 0.9789, 0.8213, 0.9142], ["O", 0.8528, 0.5094, 0.7513], ["N", 0.3945, 0.7815, 0.6922], ["O", 0.9814, 0.2561, 0.7591], ["O", 0.5004, 0.5091, 0.6403], ["Y", 0.7927, 0.4704, 0.797], ["N", 0.2006, 0.8068, 0.7567], ["Y", 0.8502, 0.3415, 0.6746], ["Y", 0.6812, 0.094, 0.93], ["Y", 0.1585, 0.6662, 0.672], ["Y", 0.807, 0.6499, 0.7222], ["O", 0.4921, 0.4133, 0.8976], ["O", 0.5696, 0.8397, 0.9146], ["O", 0.9989, 0.5052, 0.6406], ["O", 0.5153, 0.986, 0.9643], ["O", 0.7718, 0.13, 0.6995], ["N", 0.333, 0.1619, 0.9609], ["Y", 0.3551, 0.9911, 0.8606], ["Y", 0.7503, 0.0989, 0.7471], ["O", 0.5658, 0.7189, 0.8128], ["O", 0.6794, 0.7117, 0.6921], ["Y", 0.2988, 0.4734, 0.9304], ["O", 0.8552, 0.1669, 0.9642], ["O", 0.4909, 0.4954, 0.9618], ["O", 0.5511, 0.3608, 0.7879], ["Y", 0.3178, 0.3335, 0.8664], ["Y", 0.5226, 0.3216, 0.9383], ["Al", 0.4782, 0.8238, 0.6559], ["Y", 0.508, 0.1728, 0.6682], ["O", 0.0423, 0.0732, 0.7037], ["O", 0.0439, 0.5342, 0.7995], ["O", 0.4992, 0.9904, 0.6401], ["Y", 0.5687, 0.7568, 0.8648], ["O", 0.087, 0.9757, 0.7949], ["Y", 0.3975, 0.9232, 0.7289], ["O", 0.1768, 0.6049, 0.9135], ["Y", 0.3388, 0.1686, 0.8014], ["O", 0.8205, 0.663, 0.962], ["O", 0.3522, 0.9665, 0.8111], ["O", 0.8416, 0.1713, 0.6411], ["N", 0.335, 0.1917, 0.6447], ["O", 0.1485, 0.3252, 0.9653], ["Y", 0.1254, 0.7885, 0.8035], ["O", 0.5655, 0.1283, 0.753], ["N", 0.2763, 0.5064, 0.759], ["O", 0.1687, 0.8206, 0.961], ["Y", 0.8383, 0.0076, 0.6719], ["O", 0.8099, 0.6647, 0.6403], ["Y", 0.1103, 0.5407, 0.8681], ["Y", 0.8381, 0.8685, 0.7999], ["O", 0.0146, 0.2861, 0.848], ["O", 0.9994, 0.0124, 0.9622], ["Y", 0.7717, 0.8022, 0.9276], ["O", 0.3286, 0.6777, 0.6378], ["Y", 0.5192, 0.3004, 0.7371], ["Y", 0.3566, 0.8108, 0.9328], ["O", 0.3428, 0.6518, 0.9651], ["O", 0.9064, 0.5484, 0.885], ["Y", 0.1639, 0.3007, 0.7263], ["O", 0.8617, 0.0498, 0.916], ["O", 0.5454, 0.9467, 0.849], ["O", 0.0418, 0.7818, 0.7011], ["O", 0.3391, 0.5551, 0.8713], ["Al", 0.3353, 0.3618, 0.6577], ["Y", 0.1043, 0.9596, 0.7431], ["Y", 0.9971, 0.1027, 0.8759], ["O", 0.6802, 0.3255, 0.6395], ["Al", 0.0125, 0.1729, 0.9428], ["O", 0.7252, 0.7039, 0.8848], ["Y", 0.6644, 0.387, 0.8712], ["Y", 0.9801, 0.6205, 0.9328], ["N", 0.647, 0.8283, 0.6422], ["O", 0.8249, 0.9464, 0.847], ["O", 0.1675, 0.8367, 0.6406], ["O", 0.1835, 0.349, 0.6403], ["O", 0.3479, 0.4121, 0.6949], ["O", 0.0525, 0.4727, 0.702]]}, "definitions": "The barrier for holes is the channel's valence edge less the insulator's, and that for electrons is the insulator's conduction edge less the channel's. By our own rule, the glass's valence edge passes over one filled level for every 20 anions, which in oxides usually puts it 0.2 to 0.7 eV under the highest, and with nitrogen can put it further. Its conduction edge passes over up to as many empty levels that are spread over fewer than ten atoms.", "run_times": ["r²SCAN and HSE06 on the channel's crystal (8 atoms): 8 s on 16 vCPUs (Intel Xeon).", "melt, quench and vibrations of the glass with PET-MAD, 6 runs (102 atoms): 2,428 to 3,088 s each on 4 vCPUs (AMD EPYC).", "r²SCAN relaxation of the glass in the DFT code, 6 runs (102 atoms): 143 to 915 s each on 16 vCPUs (AMD EPYC, Intel Xeon).", "levels of the glass in the DFT code, once with HSE06 and twice with dielectric-dependent PBE0, 6 runs (102 atoms): 200 to 409 s each on 16 vCPUs (AMD EPYC, Intel Xeon).", "melt and quench of the insulator on the channel with PET-MAD, 10 runs (274 atoms): 835 to 1,970 s each on 16 vCPUs (AMD EPYC, Intel Xeon).", "r²SCAN relaxation of the stack in the DFT code, 10 runs (370 atoms): 200 to 392 s each on 16 vCPUs (AMD EPYC, Intel Xeon)."]}